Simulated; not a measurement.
{"formula": "Sn3N4", "space_group": "Fd-3m", "property": "the elastic constants, and the bulk, shear and Young's moduli, in HSE06", "method": {"name": "small strains in HSE06, starting from the crystal as relaxed in HSE06", "program": "dft", "run_in": "HSE06", "as_run": ["The DFT code strained the relaxed crystal in HSE06. Its stresses are corrected for a coarse k-mesh by runs of r²SCAN."], "in_general": "The crystal is relaxed in HSE06, with D3 dispersion if its ground state is in HSE06+D3 or has layers, chains or molecules, and strained slightly along each independent direction, in its magnetic order. Each cell's atoms are relaxed on a coarse k-mesh, and r²SCAN's change of stress on a fine one corrects for that, except in magnetic, correlated or nearly gapless insulators. The moduli are Hill's means at 0 K. The DFT code relaxes the crystal and each strained cell's atoms, and gives the stresses. Our own scripts combine them and fit the constants."}, "notes": ["The DFT code strained the relaxed crystal in HSE06. Its stresses are corrected for a coarse k-mesh by runs of r²SCAN."], "values": {"bulk_modulus_in_HSE06_in_GPa": 197, "shear_modulus_in_HSE06_in_GPa": 112, "Young's_modulus_in_HSE06_in_GPa": 282}, "structure": {"origin_choice": 2, "cell": {"a": 8.999}, "sites": [["Sn", "8a", 0.125, 0.125, 0.125], ["Sn", "16d", 0.5, 0.5, 0.5], ["N", "32e", 0.2589, 0.2589, 0.2589]], "relaxed_in": "HSE06", "starting_structure": "a calculated one from the Materials Project"}, "notes_on_the_results": {"notes": ["Elastic constants in GPa (atoms relaxed under strains of about 1%): C₁₁ = 297, C₁₂ = 148, C₄₄ = 146.", "A polycrystal, by Hill's mean: bulk modulus 197 GPa, shear modulus 112 GPa, Young's modulus 282 GPa, Poisson's ratio 0.26.", "Held at the hybrid's lattice and not its own, and with its atoms relaxed, r²SCAN gives a bulk modulus of 199 GPa and a shear modulus of 109 GPa."]}, "run_times": {"this_calculation": ["r²SCAN relaxation in a fixed cell for the elastic constants (14 atoms, 5×5×5 k-mesh, 1 step): 5 s on 4 vCPUs (AMD EPYC).", "r²SCAN relaxation in a fixed cell for the elastic constants, 2 runs (14 atoms, 5×5×5 k-mesh, 3 steps): 10 to 15 s each on 16 vCPUs.", "HSE06 relaxation in a fixed cell for the elastic constants, 2 runs (14 atoms, 3×3×3 k-mesh): 9 s (2 steps) and 24 s (3 steps) on 16 vCPUs (AMD EPYC).", "r²SCAN single point for the elastic constants, 4 runs (14 atoms): from 3 s (3×3×3 k-mesh) to 6 s (5×5×5 k-mesh) on 4 vCPUs (AMD EPYC), summing to 19 s.", "Together these used 17 vCPU-minutes."]}}